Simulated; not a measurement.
{"property": "hyperfine couplings of a paramagnetic defect, as ESR and ENDOR would see them", "host": "tetragonal SrTiO₃", "formula": "SrTiO3", "defect": "Rh on a site of Ti", "symbol": "Rh_Ti", "charge": 2, "spin_S": "3/2", "method": "Every coupling is calculated by DFT, and not measured, in the plane-wave PAW program VASP 6.6.1 (a patched build), with the tensors as in Szász, Hornos, Marsman and Gali (Phys. Rev. B 88, 075202). Each is under its method's name: the screened hybrid HSE06; DD-PBE0, an unscreened hybrid with a share of 1/ε∞ = 0.177 of exact exchange (with ε∞ from r²SCAN in our DFT code); the meta-GGA r²SCAN; or the GGA PBEsol. With less exact exchange a trapped carrier tends to spread further. The cell has 130 sites, on r²SCAN's lattice from our DFT code, with the Γ point alone, a cutoff of 400 eV and the PAW files O, Rh_sv_GW, Sr_sv_GW and Ti_sv. The starting structure and the spin came from an earlier search over sites, shapes and spins, in r²SCAN and HSE06 in our DFT code. HSE06 relaxed it at that spin, aiming at forces under 0.05 eV/Å. Each method was then made self-consistent at that one structure and spin, from HSE06's orbitals. The contact term includes VASP's perturbative term for the core's polarisation at O and Rh, which VASP finds with a GGA's potential in every method. It leaves out the frozen core's polarisation at Sr. No zero-field splitting is given, since this method can't give one for spins on heavier atoms or on separate anions. The calculation is scalar-relativistic, with no spin–orbit coupling, and so has no g shift and no orbital term. It has no vibrations either. Nuclear spins, moments and abundances are from EasySpin's table, after Stone (IAEA INDC(NDS)-0658 and 0650).", "lab_check": "For transition-metal guests' own nuclei, the method missed its check against 28 measured couplings: HSE06's median error in a coupling's size was 39%, with 8 within 30%. DD-PBE0's was 39%, r²SCAN's 51% and PBEsol's 48%. Even the 16 d³ and d⁵ ions of V to Fe, which have little orbital moment, were all too small in size in HSE06, by 30 to 57%. The 5 d⁷ and d⁸ ions of Co, Ni and Cu, whose orbital term is left out, were all too large, by 15 to 216%. For nuclei other than transition-metal guests' own, the method passed its check against 73 measured couplings of 45 centres: HSE06's median error in a coupling's size was 7%, with 65 within 30%. DD-PBE0's was 7%, r²SCAN's 10% and PBEsol's 19%. HSE06's median error in 16 measured quadrupole couplings' sizes was 8%, and 58 of 71 centres had the point group of their source's model. Signs weren't checked, and many of the measured values were read from abstracts or from others' tables. Another 8 measured centres have no finished calculation.", "known_error": "In tests in HSE06 on a few centres, the largest coupling of the atom with the most spin changed by up to 7% in a cell twice as large (5 centres, in SiC, AlN, Si₃N₄ and HfO₂), by up to 3% with a higher cutoff and finer grids (9 centres), and by under 1% when relaxed further (10). In the first two of those tests, weaker couplings changed by up to 11% and 6%. All of those were at the Γ point. For five more centres in smaller cells of InGaZnO₄, In₂O₃ and ZnO, three of them at a mean-value point, the higher cutoff and finer grids changed none by over 4%. In narrower gaps the spin reaches further, and the errors are larger: for Se⁺ in Si, in PBEsol, 512 sites on a mesh changed the nearest Si's coupling by about 20%, and a weaker one by over a factor of two. Each PAW file was tested on a few small radicals or free ions, against all-electron X2C in PySCF in the same functional, with the coupling's operator by our own code. Each isotope below has VASP's error in a for the worst test with s-like spin, and for the worst with pure p or d spin, whose a comes from polarisation alone, where there was such a test. Those errors are percentages of the all-electron HSE06 value, and a positive one lies on the side away from zero. With p or d spin, much of r²SCAN's and PBEsol's difference from HSE06 in a is this error in the core's treatment, so b and the atoms' spins compare the functionals more fairly. The field gradients weren't tested in that way. Quadrupole couplings of B, Zn, Ga, Ge and In may be somewhat off. Searching 47 defects again, with three times the random moves, found a state that was over 0.1 eV lower at 5 of their 154 stable charges (3%), all in oxides.", "definitions": "Couplings are for H = S·A·I, with the state's whole spin S, and include the sign of the isotope's magnetic moment. The isotropic part a is the contact term. The axial part b is half of the dipolar principal value of largest size, so an axial tensor has a + 2b along its axis and a − b across it. At g = 2, 28.0 MHz splits a line by 1 mT. Vzz is the electric field gradient's principal value of largest size, and η is |Vxx − Vyy|/|Vzz|. In the methods other than HSE06, b and Vzz are from the principal values whose axes lie nearest to HSE06's. An atom's spin is the net spin, in electrons, of all the space that is nearer to it than to any other atom, so a vacancy's is shared among its neighbours. The parts by angular momentum are those within its PAW sphere, which misses much of a diffuse orbital and can take in some of a neighbour's. Places are in Å from the defect's middle. They and the axes are in the Cartesian frame of the primitive cell below. A small v is a vacancy.", "notes": ["Spin lies in the d shell of Rh. Except in high-spin d⁵ and octahedral d³, the missing orbital term can change its couplings by up to a factor of three, or even their sign.", "A list of an atom's neighbours stops at twelve, so more can lie within its range of lengths.", "In the search for starts, HSE06's perfect cell of this host gained energy by distorting, so some of the distortion here may be the host's own."], "structure_in_HSE06": {"in_words": "One Rh lies on a 6-fold site of Ti, with 6 O at 1.87 to 1.92 Å.", "atoms_as_element_x_y_z_spin": ["Rh 0.00 0.00 0.00 1.54", "O 0.02 -0.08 1.87 0.27", "O -1.38 -1.27 -0.09 0.24", "O -1.25 1.41 0.05 0.25", "O 1.30 -1.39 -0.07 0.20", "O 0.02 0.08 -1.91 0.18", "O 1.43 1.29 0.04 0.16", "Sr 2.74 0.01 -1.94 0.00", "Sr -0.02 -2.78 -1.93 0.00", "Sr 2.74 -0.01 2.00 0.00", "Sr -0.03 2.78 -1.95 0.00", "Sr -2.80 0.01 -1.95 0.00", "Sr -0.02 2.78 1.99 0.00", "Sr -2.79 -0.01 1.99 0.00", "Sr -0.02 -2.79 2.00 0.00"]}, "spin_on_all_atoms_by_element": {"HSE06": {"O": 1.48, "Rh": 1.54, "Sr": 0.02, "Ti": -0.04}, "DD-PBE0": {"O": 1.52, "Rh": 1.48, "Sr": 0.02, "Ti": -0.03}, "r²SCAN": {"O": 1.57, "Rh": 1.43, "Sr": 0.03, "Ti": -0.03}, "PBEsol": {"O": 1.65, "Rh": 1.31, "Sr": 0.04, "Ti": 0.0}}, "isotopes": {"¹⁰³Rh": {"I": "1/2", "γ/2π_MHz/T": -1.348, "natural_abundance_percent": 100.0, "tests_on_radicals": {"with pure d spin": {"all_electron_a_in_HSE06_MHz": 95.3, "VASP's_error_percent": {"HSE06": 2, "r²SCAN": 7, "PBEsol": 1}}}}, "¹⁷O": {"I": "5/2", "γ/2π_MHz/T": -5.774, "Q_barn": -0.0256, "natural_abundance_percent": 0.038, "tests_on_radicals": {"with s-like spin": {"all_electron_a_in_HSE06_MHz": -275, "VASP's_error_percent": {"HSE06": 3, "r²SCAN": 15, "PBEsol": 6}}, "with pure p spin": {"all_electron_a_in_HSE06_MHz": -58.8, "VASP's_error_percent": {"HSE06": 5, "r²SCAN": 69, "PBEsol": 19}}, "VASP's_error_in_b_in_HSE06_percent": 2}}, "⁸⁷Sr": {"I": "9/2", "γ/2π_MHz/T": -1.851, "Q_barn": 0.305, "natural_abundance_percent": 7.0, "tests_on_radicals": {"with s-like spin": {"all_electron_a_in_HSE06_MHz": -405, "VASP's_error_percent": {"HSE06": -2, "r²SCAN": 24, "PBEsol": -1}}, "VASP's_error_in_b_in_HSE06_percent": 8}}}, "about_the_shells": "No symmetry was imposed on the runs. The approximate point group has those of the crystal's operations that keep the nearby atoms within 0.07 Å (0.2 Å in a flexible network, if its bonds match), and the main spins and their couplings within 15%, in HSE06 or on a mesh if one was run. Spins and tensors are averaged over it, since the supercell and its k-point often have less symmetry than the defect. Where they split like nuclei by more than that, the group found is too low. A shell is the nuclei of one element that lie about as far from the defect's middle and whose principal values match within about 5% of the largest, by symmetry or by chance. Its values are their mean, and its place, neighbours and axis are those of one of them. Only the defect's own atoms, those with the most spin and the most strongly coupled are given, and none that lies nearly as close to the defect's image in the next cell. The values are for one frozen structure, whose spin can be gathered on fewer atoms than ESR finds. A real centre that hops or tunnels between like distortions shows their average, and one on another of the host's sites may differ.", "approximate_point_group": "C1", "shells": [{"nucleus": "¹⁰³Rh", "count": 1, "role": "the defect's own and the one with the most spin in HSE06", "place_Å": "0.00 0.00 0.00", "neighbours": "6 O at 1.87 to 1.92 Å", "spin_on_each_atom": {"HSE06": 1.537, "DD-PBE0": 1.482, "r²SCAN": 1.432, "PBEsol": 1.312}, "spin_in_its_sphere_in_HSE06": {"s": 0.004, "p": -0.001, "d": 1.542, "f": -0.003}, "isotropic_a_MHz": {"HSE06": 34.8, "DD-PBE0": 32.4, "r²SCAN": 30.2, "PBEsol": 21.5}, "core's_part_of_a_in_HSE06_MHz": 12.0, "axial_b_MHz": {"HSE06": 0.08, "DD-PBE0": 0.08, "r²SCAN": 0.06, "PBEsol": 0.08}, "principal_values_in_HSE06_MHz": [35.0, 34.8, 34.7]}, {"nucleus": "¹⁷O", "count": 1, "place_Å": "0.02 -0.08 1.87", "from_the_nearest_atom_with_the_most_spin_Å": 1.87, "neighbours": "1 Rh at 1.87 Å, 1 Ti at 2.15 Å and 2 Sr at 2.71 to 2.73 Å", "spin_on_each_atom": {"HSE06": 0.272, "DD-PBE0": 0.272, "r²SCAN": 0.266, "PBEsol": 0.267}, "spin_in_its_sphere_in_HSE06": {"s": 0.004, "p": 0.22}, "isotropic_a_MHz": {"HSE06": -6.9, "DD-PBE0": -5.44, "r²SCAN": -9.64, "PBEsol": -2.7}, "core's_part_of_a_in_HSE06_MHz": 12.3, "axial_b_MHz": {"HSE06": 7.86, "DD-PBE0": 7.63, "r²SCAN": 7.21, "PBEsol": 6.81}, "principal_values_in_HSE06_MHz": [-16.5, -13.0, 8.82], "axis_of_b_in_HSE06": "0.07 -0.04 1.00", "quadrupole_coupling_eQVzz/h_MHz": {"HSE06": -5.18, "DD-PBE0": -5.03, "r²SCAN": -4.96, "PBEsol": -4.61}, "η_in_HSE06": 0.13}, {"nucleus": "¹⁷O", "count": 1, "place_Å": "-1.25 1.41 0.05", "from_the_nearest_atom_with_the_most_spin_Å": 1.88, "neighbours": "1 Rh at 1.88 Å, 1 Ti at 2.13 Å and 2 Sr at 2.68 to 2.71 Å", "spin_on_each_atom": {"HSE06": 0.25, "DD-PBE0": 0.251, "r²SCAN": 0.247, "PBEsol": 0.248}, "spin_in_its_sphere_in_HSE06": {"s": 0.004, "p": 0.202}, "isotropic_a_MHz": {"HSE06": -6.28, "DD-PBE0": -4.96, "r²SCAN": -8.91, "PBEsol": -2.44}, "core's_part_of_a_in_HSE06_MHz": 11.3, "axial_b_MHz": {"HSE06": 7.29, "DD-PBE0": 7.1, "r²SCAN": 6.73, "PBEsol": 6.34}, "principal_values_in_HSE06_MHz": [-14.5, -12.6, 8.31], "axis_of_b_in_HSE06": "-0.61 0.79 -0.01", "quadrupole_coupling_eQVzz/h_MHz": {"HSE06": -5.29, "DD-PBE0": -5.13, "r²SCAN": -5.01, "PBEsol": -4.65}, "η_in_HSE06": 0.05}, {"nucleus": "¹⁷O", "count": 1, "place_Å": "-1.38 -1.27 -0.09", "from_the_nearest_atom_with_the_most_spin_Å": 1.88, "neighbours": "1 Rh at 1.88 Å, 1 Ti at 2.13 Å and 2 Sr at 2.66 to 2.74 Å", "spin_on_each_atom": {"HSE06": 0.239, "DD-PBE0": 0.242, "r²SCAN": 0.239, "PBEsol": 0.242}, "spin_in_its_sphere_in_HSE06": {"s": 0.004, "p": 0.193}, "isotropic_a_MHz": {"HSE06": -6.0, "DD-PBE0": -4.74, "r²SCAN": -8.61, "PBEsol": -2.38}, "core's_part_of_a_in_HSE06_MHz": 10.8, "axial_b_MHz": {"HSE06": 7.03, "DD-PBE0": 6.87, "r²SCAN": 6.55, "PBEsol": 6.19}, "principal_values_in_HSE06_MHz": [-13.3, -12.7, 8.06], "axis_of_b_in_HSE06": "0.71 0.68 0.15", "quadrupole_coupling_eQVzz/h_MHz": {"HSE06": -5.61, "DD-PBE0": -5.42, "r²SCAN": -5.29, "PBEsol": -4.91}, "η_in_HSE06": 0.02}, {"nucleus": "¹⁷O", "count": 1, "place_Å": "1.30 -1.39 -0.07", "from_the_nearest_atom_with_the_most_spin_Å": 1.91, "neighbours": "1 Rh at 1.91 Å, 1 Ti at 2.08 Å and 2 Sr at 2.67 to 2.74 Å", "spin_on_each_atom": {"HSE06": 0.197, "DD-PBE0": 0.2, "r²SCAN": 0.2, "PBEsol": 0.2}, "spin_in_its_sphere_in_HSE06": {"s": 0.003, "p": 0.157}, "isotropic_a_MHz": {"HSE06": -4.75, "DD-PBE0": -3.73, "r²SCAN": -7.02, "PBEsol": -1.72}, "core's_part_of_a_in_HSE06_MHz": 8.79, "axial_b_MHz": {"HSE06": 5.86, "DD-PBE0": 5.72, "r²SCAN": 5.48, "PBEsol": 5.12}, "principal_values_in_HSE06_MHz": [-11.9, -9.35, 6.97], "axis_of_b_in_HSE06": "0.74 -0.67 -0.09", "quadrupole_coupling_eQVzz/h_MHz": {"HSE06": -5.48, "DD-PBE0": -5.28, "r²SCAN": -5.09, "PBEsol": -4.73}, "η_in_HSE06": 0.08}, {"nucleus": "¹⁷O", "count": 1, "place_Å": "0.02 0.08 -1.91", "from_the_nearest_atom_with_the_most_spin_Å": 1.92, "neighbours": "1 Rh at 1.92 Å, 1 Ti at 2.08 Å and 2 Sr at 2.70 to 2.71 Å", "spin_on_each_atom": {"HSE06": 0.179, "DD-PBE0": 0.182, "r²SCAN": 0.183, "PBEsol": 0.184}, "spin_in_its_sphere_in_HSE06": {"s": 0.003, "p": 0.143}, "isotropic_a_MHz": {"HSE06": -4.3, "DD-PBE0": -3.35, "r²SCAN": -6.39, "PBEsol": -1.52}, "core's_part_of_a_in_HSE06_MHz": 7.99, "axial_b_MHz": {"HSE06": 5.42, "DD-PBE0": 5.29, "r²SCAN": 5.08, "PBEsol": 4.72}, "principal_values_in_HSE06_MHz": [-10.3, -9.14, 6.55], "axis_of_b_in_HSE06": "-0.09 -0.04 1.00", "quadrupole_coupling_eQVzz/h_MHz": {"HSE06": -5.52, "DD-PBE0": -5.3, "r²SCAN": -5.09, "PBEsol": -4.71}, "η_in_HSE06": 0.02}, {"nucleus": "¹⁷O", "count": 1, "place_Å": "1.43 1.29 0.04", "from_the_nearest_atom_with_the_most_spin_Å": 1.92, "neighbours": "1 Rh at 1.92 Å, 1 Ti at 2.05 Å and 2 Sr at 2.69 Å", "spin_on_each_atom": {"HSE06": 0.156, "DD-PBE0": 0.161, "r²SCAN": 0.164, "PBEsol": 0.166}, "spin_in_its_sphere_in_HSE06": {"s": 0.002, "p": 0.124}, "isotropic_a_MHz": {"HSE06": -3.63, "DD-PBE0": -2.83, "r²SCAN": -5.65, "PBEsol": -1.31}, "core's_part_of_a_in_HSE06_MHz": 6.91, "axial_b_MHz": {"HSE06": 4.81, "DD-PBE0": 4.72, "r²SCAN": 4.58, "PBEsol": 4.27}, "principal_values_in_HSE06_MHz": [-9.09, -7.81, 5.99], "axis_of_b_in_HSE06": "0.77 0.63 -0.09", "quadrupole_coupling_eQVzz/h_MHz": {"HSE06": -5.75, "DD-PBE0": -5.52, "r²SCAN": -5.29, "PBEsol": -4.89}, "η_in_HSE06": 0.05}, {"nucleus": "⁸⁷Sr", "count": 1, "place_Å": "2.74 0.01 -1.94", "from_the_nearest_atom_with_the_most_spin_Å": 3.35, "neighbours": "12 O at 2.66 to 2.83 Å", "spin_on_each_atom": {"HSE06": 0.002, "DD-PBE0": 0.003, "r²SCAN": 0.004, "PBEsol": 0.006}, "spin_in_its_sphere_in_HSE06": {"s": 0.001, "p": 0.001}, "isotropic_a_MHz": {"HSE06": -1.04, "DD-PBE0": -1.15, "r²SCAN": -1.56, "PBEsol": -1.4}, "axial_b_MHz": {"HSE06": -0.24, "DD-PBE0": -0.24, "r²SCAN": -0.24, "PBEsol": -0.26}, "principal_values_in_HSE06_MHz": [-1.51, -0.81, -0.8], "axis_of_b_in_HSE06": "0.81 0.01 -0.59", "quadrupole_coupling_eQVzz/h_MHz": {"HSE06": 12.2, "DD-PBE0": 12.0, "r²SCAN": 11.7, "PBEsol": 11.2}, "η_in_HSE06": 0.17}], "agreement_between_methods": {"about": "Each is against HSE06. The overlap is 1 − Σ|s − s′|/Σ(|s| + |s′|) over all atoms, and is 1 where their spins are the same. The counts and the mean are over the shells above that have a principal value of 5 MHz or more in HSE06, and the mean is of the changes' sizes, in the principal value whose axis lies nearest to that of HSE06's largest.", "DD-PBE0": {"overlap_of_the_atoms'_spins": 0.98, "shells_with_the_same_sign_of_a": "7 of 7", "same_strongest_shell": true, "mean_change_in_the_largest_principal_value_percent": 10}, "r²SCAN": {"overlap_of_the_atoms'_spins": 0.96, "shells_with_the_same_sign_of_a": "7 of 7", "same_strongest_shell": true, "mean_change_in_the_largest_principal_value_percent": 15}, "PBEsol": {"overlap_of_the_atoms'_spins": 0.92, "shells_with_the_same_sign_of_a": "7 of 7", "same_strongest_shell": true, "mean_change_in_the_largest_principal_value_percent": 34}}, "host_crystal": {"space_group": "I4/mcm", "primitive_cell_Å": ["-5.5178 0.0000 0.0000", "0.0000 -5.5178 0.0000", "2.7589 2.7589 3.9129"], "supercell_matrix": [[-2, 1, 0], [-1, -1, 1], [2, 1, 3]], "nearest_image_Å": 12.3}, "run_times": ["a rough start in PBEsol or PBEsol+U, an HSE06 relaxation, and the couplings in HSE06 and then in the three other methods, in VASP (130 atoms): 9,898 s on 16 vCPUs (AMD EPYC)."]}